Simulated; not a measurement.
{"formula": "CsAg2I3", "space_group": "Pnma", "property": "band gap", "method": {"name": "HSE06, without phonons or spin–orbit coupling, but for the values that name the coupling", "program": "dft", "known_error": "In our tests on 80 compounds of Cu or Ag, HSE06 missed the measured gap by 0.35 eV on average, and was usually too narrow."}, "notes": ["The change that spin–orbit coupling makes to the gap is from HSE06 made self-consistent with it.", "HSE06's band edges weren't searched for again with the coupling, so its gap with that may really be narrower."], "caution": "The crystal's structure or ground state is in some doubt; see the notes after the results.", "structure": {"cell": {"a": 13.632, "b": 5.891, "c": 11.509}, "sites": [["Cs", "4c", 0.1859, 0.25, 0.0364], ["Ag", "8d", 0.0072, 0.0012, 0.3302], ["I", "4c", 0.1185, 0.25, 0.5123], ["I", "4c", 0.3314, 0.25, 0.745], ["I", "4c", 0.4038, 0.25, 0.3379]], "relaxed_in": "r²SCAN+rVV10", "starting_structure": "a measured one from the Crystallography Open Database"}, "values": {"band_gap_eV": 3.36, "gap_type": "direct", "valence_top_at": "Γ", "conduction_bottom_at": "Γ", "least_direct_gap_eV": 3.36, "band_gap_with_spin_orbit_eV": 3.06, "least_direct_gap_with_spin_orbit_eV": 3.06}, "ground_state": {"method": "r²SCAN+rVV10", "program": "dft", "energy_above_hull_meV_per_atom": 0, "band_gap_eV": 2.75, "band_gap_with_spin_orbit_eV": 2.5, "magnetic_order": "none"}, "notes_on_the_results": {"notes": ["The remaining notes are on the crystal's structure and ground state.", "The crystal's relaxation moved far from the starting structure.", "The ground state's band edges weren't searched for again with spin–orbit coupling, so its gap with that may be too wide."]}, "run_times": {"this_property": ["HSE06 single point with band energies (24 atoms, 8 k-points, bands at 5 k-points): 28 s on 32 vCPUs (AMD EPYC).", "HSE06 single point (24 atoms, 4 k-points): 11 s on 32 vCPUs (AMD EPYC).", "HSE06+SOC single point (24 atoms, 4 k-points): 79 s on 32 vCPUs (AMD EPYC).", "Together these used 63 vCPU-minutes."]}}